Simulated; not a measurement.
{"formula": "Al(NH3)2Br3", "space_group": "C2/m", "property": "orbital make-up of the electronic states", "method": {"name": "r²SCAN+rVV10, with Löwdin's projections of the states", "program": "our DFT code", "known_error": "In our tests on 61 crystals, our DFT code and VASP agreed within 0.05 eV on a centre and 1 point on a share nine times in ten, but another choice of orbitals often changes a share by 10 to 60% of itself, and typically moves a centre by 0.1 eV, or by 0.3 for an early metal's d and 0.7 for a metal's p."}, "notes": ["Our DFT code projects the states on free atoms' orbitals, made orthogonal by Löwdin's method, and our own script averages over energy, so counts and shares are approximate.", "A shell's centre is the mean energy of the middle 80% of its filled states, over all its element's atoms, and its marks are the means around their 10% and 90% points. Its count includes its share of the bonds, so a formally empty shell has one too.", "What a shell has below the lowest energy that is counted, as in the 2s bands of N, O and F, is left out, so its count can be short.", "Energies are from the valence-band top, and states are counted down to −12 eV. A shell may have gaps between its marks, so its centre is a mean and needn't be a level. Weight in a distant band can pull a mark far out, and the centre too.", "The shares of the highest filled and the lowest empty state are means over any states that are degenerate with them. Those within 0.3 eV can differ, since a flatter band nearby can outweigh that state.", "These states are calculated without spin–orbit coupling, which would split Br 4p.", "The remaining notes are on the crystal's structure and ground state.", "The gap in r²SCAN+rVV10 is typically 20 to 30% too narrow, by our tests."], "caution": "Some of these results are doubtful; see the notes after them.", "values": {"filled_shells": {"Al 3p": {"electrons_per_atom": 0.9, "centre_eV": -3.49, "lower_mark_eV": -5.5, "upper_mark_eV": -1.8}, "N 2p": {"electrons_per_atom": 4.3, "centre_eV": -6.47, "lower_mark_eV": -7.4, "upper_mark_eV": -3.2}, "H 1s": {"electrons_per_atom": 0.5, "centre_eV": -7.25, "lower_mark_eV": -7.4, "upper_mark_eV": -5.0}, "Br 4p": {"electrons_per_atom": 5.5, "centre_eV": -1.43, "lower_mark_eV": -3.2, "upper_mark_eV": -0.5}}, "shares_within_0.3_eV_of_the_valence_band_top_percent": {"Br 4p": 98, "N 2p": 1, "the rest": 1}, "shares_within_0.3_eV_of_the_conduction_band_bottom_percent": {"H 1s": 8, "Br 4p": 8, "N 2p": 5, "Al 3p": 2, "the rest": 76}, "shares_of_the_highest_filled_state_percent": {"Br 4p": 99, "N 2p": 1}, "shares_of_the_lowest_empty_state_percent": {"H 1s": 11, "Br 4p": 7, "N 2p": 4, "the rest": 78}}, "structure": {"cell": {"a": 11.295, "b": 5.18, "c": 7.501, "beta": 130.97}, "sites": [["Al", "2a", 0, 0, 0], ["N", "4i", 0.007, 0, 0.744], ["H", "4i", 0.1024, 0, 0.419], ["H", "8j", 0.065, 0.1588, 0.7535], ["Br", "2b", 0, 0.5, 0], ["Br", "4i", 0.2894, 0, 0.2907]], "relaxed_in": "r²SCAN+rVV10", "starting_structure": "a calculated one, made by putting other elements into a structure from the Materials Project or the Crystallography Open Database and relaxing it with the learned potential PET-OMat"}, "ground_state": {"method": "r²SCAN+rVV10", "program": "our DFT code", "energy_above_hull_meV_per_atom": 15, "magnetic_order": "none"}, "notes_on_the_results": {"notes": ["The rest of the states lies in shells that aren't named, such as most elements' outer s, or in no orbital, as between the atoms. At the conduction-band bottom it is so large that the named shells are a poor description.", "The remaining notes are on the crystal's structure and ground state.", "The crystal lies 15 meV per atom above another structure of this formula, one built by analogy with a form of ScN₂H₆Br₃, in space group P-1."]}, "run_times": {"this_property": ["Our DFT code, r²SCAN+rVV10 single point with density of states (12 atoms, 6×6×6 k-mesh, 13×13×13 k-mesh for the density of states): 15 s on 16 vCPUs (AMD EPYC)."]}}